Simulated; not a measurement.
{"formula": "AmI2·2H2O", "space_group": "C2/c", "property": "Bader charges", "method": {"name": "r²SCAN, with Bader's analysis of the density", "program": "our DFT code", "known_error": "In our tests on over 100 crystals, our DFT code's and VASP's mean charges of an element differed by 0.01 e in the median, and by about 0.3 e at most, in perchlorates, where our DFT code's match a calculation with all the electrons."}, "notes": ["A Bader charge is not an oxidation state: in a salt it's usually smaller, and in an alloy it also counts how the atoms share the space.", "Our own script averages the atoms' charges, and gives any maximum of the density on a bond between two like atoms of a non-metal or metalloid to those atoms.", "The values leave out spin–orbit coupling.", "The remaining notes are on the crystal's structure and ground state.", "Nearly all the compounds of Am from which the hull is built are copies of like elements' compounds, so a missing competing phase is likelier than usual.", "A partly filled 5f shell has several states in r²SCAN, and a calculation can end in one that is up to 0.1 eV per atom above the lowest, with another gap and another ranking of the magnetic orders. In our tests against measurement, r²SCAN bound trivalent americium too weakly, by about 0.8 eV for each Am atom, and tetravalent by 0.4. So it can make americium divalent where it really isn't.", "The ground state's moments on americium are the spins alone, without the orbital moments that spin–orbit coupling brings. In trivalent americium, the usual kind, the orbital moment cancels the spin, so americium may really have no moment.", "r²SCAN puts the filled 5f levels of americium too high and the empty ones too low, so the real gap may be much wider than r²SCAN's, as it was by 1.5 to 2 eV in our tests of three dioxides.", "With spin–orbit coupling a gap in r²SCAN is usually too narrow, so it needn't be nearer the real one than the gap without.", "r²SCAN can choose the wrong magnetic order, or give one to a crystal that really has none."], "caution": "The crystal's structure or ground state is in some doubt; see the notes after the results.", "structure": {"cell": {"a": 10.215, "b": 7.478, "c": 8.452, "beta": 98.85}, "sites": [["Am", "4e", 0, 0.0981, 0.25], ["O", "8f", 0.0155, 0.1957, 0.9444], ["H", "8f", 0.0641, 0.2647, 0.5939], ["H", "8f", 0.0877, 0.2793, 0.9341], ["I", "8f", 0.2009, 0.4578, 0.3159]], "relaxed_in": "r²SCAN", "starting_structure": "a guess, made by putting other elements into another crystal's structure, with its cell estimated from like compounds, by learned potentials and a fit to DFT's volumes"}, "values": {"mean_charges_e": {"Am": 1.55, "O": -1.26, "H": 0.6, "I": -0.72}, "mean_basin_volumes_Å3": {"Am": 23.8, "O": 16.3, "H": 2.5, "I": 46.5}}, "ground_state": {"method": "r²SCAN", "program": "our DFT code", "energy_above_hull_meV_per_atom": 17, "magnetic_order": "ferromagnetic", "kind_of_order_is_decided_in_this_method": false}, "notes_on_the_results": {"notes": ["The remaining notes are on the crystal's structure and ground state.", "The magnetic order is undecided, since the lowest states are too close to rank with confidence.", "The gap depends on the order: in r²SCAN and on the same k-points, another state, with opposed spins and no net moment, has a gap that is 0.21 eV wider."]}, "run_times": {"this_property": ["Our DFT code, r²SCAN single point with Bader charges (18 atoms, 128 k-points, spin-polarised): 2.1 min on 16 vCPUs (Intel Xeon)."]}}